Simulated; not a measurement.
{"material": "amorphous SiO₂/largely crystalline HfO₂ with an oxide layer of 75% Sr and 25% Tc", "family": "dipole layers between amorphous silica and largely crystalline hafnia", "design": {"dopant": "Tc", "codopant": "Sr", "share": 75}, "added_cations_1e14_per_cm2": {"Sr": 5.44, "Tc": 1.81}, "method": "Learned potentials made this structure. NEP89 quenched the two films, and PET-MAD relaxed them, and then, with every mass set to 25 u, melted the middle of the stack at 5000 K, held it at 3200 K for 4.5 ps, cooled it to 1400 K in 9 ps and then to 100 K, and relaxed it. r²SCAN at 500 eV (PAW, Γ point, dipole correction) then relaxed it for up to 12 steps, towards 0.12 eV/Å. Atoms tagged 0 stayed where the potentials put them, and those tagged 2 moved as one body. The undoped stacks' and crystalline oxides' values were calculated beforehand in the DFT code, with the same PAW files. A threshold shift is the vacuum step of a blank, which is the same stack with a layer of HfO₂, less this stack's. In trials with Tc alone, no chain of bonds joined the silica to the hafnia in 8 of 11 cells. The shift of such a cell is that of two separate faces with the oxide between them, and not of a bonded gate stack.", "check_against_measurements": "This method missed its check: for six elements, differences between mean shifts were 0.32 V off, where 0.25 was allowed and predicting no change gives 0.44. That supports a large change's direction, and not its size. The other quantities are unchecked. Measured with Sr alone, in other stacks: the most negative of five caps of unknown dose (Kirsch et al., Applied Physics Letters, 2008), whose shifts were 0.25 to 0.6 V in size (Sivasubramani et al., VLSI Symposium 2007). No measured shift was compared for Tc.", "limits": "There is no silicon channel, gate metal or fixed charge, and the layer was put at the interface by hand. The potentials have no explicit long-range electrostatics. PET-MAD's energies favour large dipoles more than r²SCAN's do, so it probably exaggerates differences between layers. The slab's free faces can set its gap. The melt's height is fixed by an assumed volume for each oxide, which the added thickness mostly repeats.", "note": "This is one small glass. Its step scatters from glass to glass by 0.6 to 1.2 V, depending on the layer, so only the mean of many is a prediction. A state's shares are as the DFT code divides it among the atoms, and another division would give other shares.", "zero_of_the_shifts": "The blank only adds HfO₂ to HfO₂, which should shift nothing, yet its vacuum step lies 0.26 ± 0.05 V from that of the stack with no layer, for an unknown cause. So the zero of these shifts is unsure by about that much, and those from the blank were mostly more negative than the measured ones.", "threshold_shift_of_all_cells_V": {"mean": -0.883, "standard_error": 0.09, "cells": 110, "mean_from_the_stack_with_no_layer": -0.602}, "r2SCAN": {"vacuum_step_hafnia_less_silica_eV": 0.108, "slab_gap_eV": 1.581, "highest_filled_state_shares": {"Si": 0.0, "O": 0.95, "Hf": 0.04, "Sr": 0.0, "Tc": 0.0}, "lowest_empty_state_shares": {"Si": 0.0, "O": 0.48, "Hf": 0.01, "Sr": 0.01, "Tc": 0.5}, "threshold_shift_V": -1.887, "largest_force_left_eV_per_angstrom": 1.429, "dopants": {"Sr": {"effective_coordination_number": 5.45, "oxygen_bond_angstrom": 2.536, "share_of_its_oxygens_on_Si": 0.17, "share_of_its_oxygens_on_Hf": 0.63}, "Tc": {"effective_coordination_number": 4.17, "oxygen_bond_angstrom": 1.748, "share_of_its_oxygens_on_Si": 0.0, "share_of_its_oxygens_on_Hf": 0.33}}, "Si_O_Si_bridges": 47, "oxygens_on_one_Si": 2, "O_O_bonds": 0}, "structure_from_the_learned_potentials": {"cell_angstrom": [10.5, 10.5, 30.0], "elements": "Si O O Si O O O O O O O O O O Si O O O O Si O Si O Si O O O Si O O Si O Si Si O O O O O Si O O Si Si Si Si Si O O O O O O Si Si O O O Si Si Si Si O O O O O O Si Si O O O O O Hf O O Hf Hf O O O Hf Hf O Hf O Hf O O Hf O O O O O O O O O O Hf Hf O Hf O Hf Hf Hf O O Hf O O O O O O O O Hf O O O O O O Hf O O Hf O Hf Hf O Hf O Hf Hf Hf O O O Sr O O Sr O O O O O O Sr O Sr Tc O O Sr O O Tc Sr", "tags": "011000001100101101111111010100100110011011101011111001101100001100000110122221121212221222111222221221211121111121112211121121211222111122212122111111111111111111111", "positions_angstrom": [[5.218, 5.362, 7.972], [1.508, 6.367, 11.612], [8.106, 3.776, 9.189], [4.324, 3.213, 6.084], [1.137, 1.319, 5.899], [6.629, 0.207, 6.102], [0.399, 10.289, 8.054], [4.559, 6.758, 7.414], [2.57, 4.65, 9.781], [2.86, 1.033, 12.599], [2.836, 3.386, 5.442], [2.194, 7.564, 6.629], [1.035, 8.362, 9.857], [7.838, 1.337, 8.219], [1.598, 3.413, 9.275], [9.096, 6.02, 10.175], [4.456, 1.588, 6.212], [9.15, 9.323, 9.901], [6.137, 6.923, 11.766], [9.52, 1.714, 11.881], [5.489, 5.443, 9.569], [4.498, 9.738, 9.337], [3.73, 0.059, 10.472], [6.798, 2.711, 12.007], [0.028, 6.51, 5.481], [9.246, 0.182, 12.34], [10.154, 7.907, 7.634], [1.161, 7.974, 11.41], [5.563, 3.87, 5.207], [4.366, 4.037, 7.506], [1.956, 2.246, 11.921], [4.326, 9.26, 6.261], [7.028, 4.199, 5.909], [9.315, 4.888, 9.099], [10.143, 8.203, 12.056], [3.38, 8.829, 8.625], [7.637, 2.713, 6.118], [5.63, 8.815, 10.048], [6.141, 1.937, 13.208], [1.472, 2.885, 6.178], [4.026, 5.642, 11.741], [7.466, 9.023, 11.997], [5.979, 8.519, 11.588], [0.607, 7.782, 6.311], [2.579, 5.13, 11.332], [0.201, 0.11, 6.432], [9.002, 9.286, 11.525], [6.321, 4.289, 11.878], [0.446, 2.104, 12.492], [8.45, 2.852, 12.418], [2.805, 4.909, 14.843], [1.792, 2.91, 7.77], [9.182, 0.542, 6.121], [5.534, 5.537, 11.175], [8.03, 2.217, 9.51], [9.522, 5.233, 7.531], [6.784, 1.985, 10.556], [1.928, 2.174, 10.3], [10.381, 8.952, 8.867], [7.81, 1.194, 6.617], [5.103, 0.162, 6.654], [3.623, 8.076, 7.2], [0.136, 4.001, 9.564], [9.382, 1.709, 10.277], [5.194, 0.178, 8.261], [0.514, 9.245, 5.597], [6.644, 5.122, 7.204], [0.252, 3.848, 5.705], [9.777, 5.136, 5.943], [3.418, 10.106, 11.978], [2.279, 3.817, 12.268], [8.309, 4.967, 5.222], [10.319, 1.923, 20.327], [5.403, 8.494, 22.968], [5.404, 5.775, 22.783], [1.906, 7.03, 24.365], [1.906, 5.776, 22.783], [3.76, 2.398, 21.38], [9.951, 0.148, 19.334], [5.401, 1.774, 24.357], [8.006, 0.724, 19.218], [3.651, 0.481, 24.721], [8.463, 8.439, 14.687], [7.152, 9.612, 23.254], [0.154, 4.367, 23.271], [1.9, 3.249, 22.975], [7.006, 5.63, 18.21], [7.15, 2.922, 24.791], [8.9, 1.774, 24.359], [8.903, 3.253, 22.978], [6.462, 7.48, 18.641], [7.016, 9.389, 18.781], [7.178, 3.952, 21.184], [7.152, 8.176, 24.787], [1.896, 0.526, 22.77], [8.907, 5.78, 22.79], [8.9, 0.527, 22.77], [1.905, 8.496, 22.967], [0.319, 4.299, 21.168], [0.151, 2.921, 24.792], [5.401, 0.523, 22.769], [3.524, 9.405, 21.192], [3.653, 4.364, 23.264], [1.932, 5.563, 20.566], [0.49, 7.075, 20.753], [4.365, 0.656, 20.469], [3.655, 8.178, 24.786], [1.757, 8.678, 20.34], [8.997, 7.69, 20.735], [6.922, 1.861, 17.695], [9.015, 8.747, 19.056], [10.102, 3.986, 18.389], [5.404, 7.028, 24.366], [7.578, 3.631, 18.6], [6.326, 5.502, 16.361], [3.727, 4.94, 21.266], [7.15, 0.48, 24.726], [3.656, 5.733, 24.738], [2.25, 3.874, 19.44], [10.376, 4.248, 15.085], [8.307, 2.365, 16.221], [3.654, 9.613, 23.25], [7.261, 8.792, 21.04], [5.15, 9.893, 19.187], [7.154, 5.733, 24.744], [10.446, 1.008, 17.587], [8.904, 8.499, 22.976], [0.008, 9.556, 21.114], [9.044, 3.862, 20.071], [5.404, 3.248, 22.972], [0.161, 5.734, 24.747], [1.9, 1.774, 24.358], [6.029, 7.967, 15.36], [5.291, 3.687, 20.583], [10.27, 2.835, 16.86], [5.427, 2.453, 16.558], [0.155, 9.614, 23.252], [0.148, 0.48, 24.727], [8.906, 7.031, 24.372], [1.75, 2.487, 20.742], [7.153, 4.367, 23.269], [2.569, 0.997, 19.634], [3.651, 2.922, 24.787], [0.158, 8.177, 24.786], [3.708, 4.094, 17.302], [8.425, 6.832, 16.814], [7.755, 5.914, 14.1], [6.718, 3.697, 14.93], [6.885, 10.371, 17.013], [2.837, 7.097, 19.695], [5.441, 2.084, 19.396], [8.514, 5.904, 19.84], [0.741, 6.678, 14.332], [5.291, 5.044, 19.112], [2.309, 0.558, 17.299], [1.732, 2.788, 16.517], [5.083, 7.341, 20.649], [1.235, 5.376, 15.329], [2.272, 8.945, 12.103], [4.851, 9.382, 12.502], [6.773, 10.433, 14.665], [1.168, 9.456, 18.693], [1.401, 5.867, 16.939], [7.537, 7.141, 15.353], [9.517, 5.565, 12.439]]}, "structure_after_r2SCAN": {"cell_angstrom": [10.5, 10.5, 30.0], "elements": "Si O O Si O O O O O O O O O O Si O O O O Si O Si O Si O O O Si O O Si O Si Si O O O O O Si O O Si Si Si Si Si O O O O O O Si Si O O O Si Si Si Si O O O O O O Si Si O O O O O Hf O O Hf Hf O O O Hf Hf O Hf O Hf O O Hf O O O O O O O O O O Hf Hf O Hf O Hf Hf Hf O O Hf O O O O O O O O Hf O O O O O O Hf O O Hf O Hf Hf O Hf O Hf Hf Hf O O O Sr O O Sr O O O O O O Sr O Sr Tc O O Sr O O Tc Sr", "tags": "011000001100101101111111010100100110011011101011111001101100001100000110122221121212221222111222221221211121111121112211121121211222111122212122111111111111111111111", "positions_angstrom": [[5.218, 5.362, 7.972], [1.634, 6.364, 11.533], [8.088, 3.772, 9.156], [4.324, 3.213, 6.084], [1.137, 1.319, 5.899], [6.629, 0.207, 6.102], [0.399, 10.289, 8.054], [4.559, 6.758, 7.414], [2.605, 4.56, 9.798], [2.792, 0.981, 12.583], [2.836, 3.386, 5.442], [2.194, 7.564, 6.629], [1.025, 8.348, 9.845], [7.838, 1.337, 8.219], [1.566, 3.385, 9.285], [9.017, 6.001, 10.206], [4.456, 1.588, 6.212], [9.143, 9.329, 9.866], [6.104, 6.945, 11.704], [9.464, 1.686, 11.924], [5.454, 5.442, 9.561], [4.488, 9.748, 9.335], [3.7, 0.057, 10.461], [6.725, 2.754, 12.07], [0.028, 6.51, 5.481], [9.29, 0.129, 12.322], [10.154, 7.907, 7.634], [1.148, 7.91, 11.393], [5.563, 3.87, 5.207], [4.366, 4.037, 7.506], [1.894, 2.2, 11.919], [4.326, 9.26, 6.261], [7.028, 4.199, 5.909], [9.294, 4.896, 9.119], [10.131, 8.164, 12.019], [3.38, 8.829, 8.625], [7.637, 2.713, 6.118], [5.638, 8.838, 10.014], [5.843, 2.182, 13.224], [1.472, 2.885, 6.178], [4.077, 5.482, 11.804], [7.49, 8.976, 11.922], [5.979, 8.551, 11.554], [0.607, 7.782, 6.311], [2.593, 5.061, 11.345], [0.201, 0.11, 6.432], [9.023, 9.264, 11.49], [6.46, 4.379, 11.835], [0.393, 2.102, 12.519], [8.332, 2.683, 12.547], [2.22, 4.786, 14.864], [1.792, 2.91, 7.77], [9.182, 0.542, 6.121], [5.547, 5.535, 11.155], [7.973, 2.227, 9.531], [9.522, 5.233, 7.531], [6.723, 2.04, 10.59], [1.828, 2.12, 10.298], [10.381, 8.952, 8.867], [7.81, 1.194, 6.617], [5.103, 0.162, 6.654], [3.623, 8.076, 7.2], [0.125, 4.018, 9.535], [9.314, 1.738, 10.322], [5.194, 0.178, 8.261], [0.514, 9.245, 5.597], [6.644, 5.122, 7.204], [0.252, 3.848, 5.705], [9.777, 5.136, 5.943], [3.385, 10.073, 11.961], [2.307, 3.74, 12.267], [8.309, 4.967, 5.222], [9.232, 2.663, 20.284], [4.298, 9.294, 22.999], [4.299, 6.575, 22.814], [0.801, 7.829, 24.396], [0.8, 6.576, 22.814], [2.644, 3.142, 21.43], [8.876, 0.868, 19.311], [4.296, 2.574, 24.388], [6.929, 1.439, 19.232], [2.546, 1.281, 24.752], [7.839, 8.654, 14.726], [6.047, 10.412, 23.285], [-0.952, 5.167, 23.302], [0.795, 4.049, 23.006], [5.968, 6.308, 18.244], [6.044, 3.721, 24.822], [7.795, 2.574, 24.39], [7.798, 4.052, 23.009], [5.388, 8.172, 18.614], [5.937, 10.062, 18.846], [6.105, 4.69, 21.216], [6.047, 8.976, 24.818], [0.791, 1.326, 22.801], [7.802, 6.58, 22.82], [7.794, 1.327, 22.801], [0.8, 9.296, 22.998], [-0.8, 5.043, 21.182], [-0.955, 3.721, 24.823], [4.296, 1.323, 22.8], [2.418, 10.183, 21.205], [2.548, 5.164, 23.294], [0.815, 6.334, 20.63], [-0.62, 7.853, 20.823], [3.246, 1.426, 20.475], [2.549, 8.978, 24.817], [0.652, 9.444, 20.4], [7.886, 8.354, 20.785], [5.723, 2.513, 17.775], [7.948, 9.458, 19.109], [8.94, 4.599, 18.31], [4.298, 7.828, 24.397], [6.464, 4.283, 18.61], [5.33, 6.034, 16.391], [2.614, 5.69, 21.298], [6.044, 1.279, 24.757], [2.551, 6.532, 24.769], [1.126, 4.651, 19.486], [9.275, 4.548, 14.963], [7.07, 2.913, 16.204], [2.549, 10.412, 23.281], [6.152, 9.464, 21.04], [4.091, 10.688, 19.204], [6.049, 6.533, 24.775], [9.37, 1.702, 17.477], [7.799, 9.299, 23.007], [-1.051, 10.385, 21.129], [7.957, 4.505, 20.067], [4.298, 4.048, 23.003], [-0.944, 6.533, 24.778], [0.794, 2.574, 24.389], [5.367, 8.491, 15.385], [4.204, 4.44, 20.692], [8.972, 3.509, 16.738], [4.182, 3.04, 16.674], [-0.95, 10.414, 23.283], [-0.957, 1.279, 24.758], [7.801, 7.831, 24.403], [0.641, 3.246, 20.785], [6.047, 5.166, 23.3], [1.474, 1.804, 19.615], [2.546, 3.722, 24.818], [-0.947, 8.977, 24.816], [2.749, 4.845, 17.551], [7.52, 7.214, 16.93], [6.827, 6.186, 14.216], [5.224, 4.193, 14.838], [5.819, 11.025, 17.068], [1.718, 7.843, 19.738], [4.322, 2.882, 19.452], [7.462, 6.581, 19.857], [0.209, 6.216, 13.919], [4.253, 5.803, 19.23], [1.267, 1.251, 17.304], [0.624, 3.558, 16.372], [3.985, 8.067, 20.673], [0.575, 5.189, 15.251], [2.251, 8.909, 12.08], [4.835, 9.372, 12.449], [6.589, 11.0, 14.946], [0.106, 10.206, 18.721], [0.759, 6.22, 16.578], [6.746, 7.49, 15.392], [8.782, 5.771, 12.634]]}, "run_times": ["melt and quench of 2 cells with the learned potential PET-MAD, 64 runs (165 atoms): 2,570 to 5,866 s each on 4 vCPUs (AMD EPYC, Intel Xeon).", "r²SCAN relaxation, 127 runs (165 atoms): 171 to 1,228 s each on 16 vCPUs (AMD EPYC, Intel Xeon).", "HSE06 single point, 4 runs (165 atoms): 699 to 2,235 s each on 16 vCPUs (AMD EPYC, Intel Xeon)."]}